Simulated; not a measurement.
{"formula": "NaNpWO4(SO4)", "space_group": "C2", "property": "refractive index and optical absorption", "method": {"name": "r²SCAN by independent particles, moved to HSE06's gap, without excitons, local fields, phonons or spin–orbit coupling", "program": "dft", "known_error": "We have no test on magnets, and in our tests on 54 other crystals with direct gaps over 1.2 eV, it missed the refractive index measured below the gap by 3% on average."}, "notes": ["Spin–orbit coupling, which is left out, splits a partly filled f shell, and may change the gap and this spectrum markedly.", "The onsets share the error of HSE06's gap. We have no test on such magnets, and in our tests on four magnetic dioxides of actinides HSE06 missed the measured gap by 0.3 eV on average.", "The remaining notes are on the crystal's structure and ground state.", "A partly filled 5f shell has several states in r²SCAN, and a calculation can end in one that is up to 0.1 eV per atom above the lowest, with another gap and another ranking of the magnetic orders. An order of the 5f electrons can distort a crystal far more here than it really does: in our tests it strained a cubic one by 3.5%.", "The ground state's moments on neptunium are the spins alone, without the orbital moments that spin–orbit coupling brings. The real moments on neptunium, and their order, may be quite different, or they may vanish.", "r²SCAN puts the filled 5f levels of neptunium too high and the empty ones too low, so the real gap may be much wider than r²SCAN's, as it was by 1.5 to 2 eV in our tests of three dioxides.", "With spin–orbit coupling a gap in r²SCAN is usually too narrow, so it needn't be nearer the real one than the gap without.", "r²SCAN can choose the wrong magnetic order, or give one to a crystal that really has none."], "caution": "The crystal's structure or ground state is in some doubt; see the notes after the results.", "values": {"refractive_index_at_long_wavelengths": 1.9, "electronic_permittivity": 3.6, "refractive_index_at_589_nm": 1.94, "refractive_index_at_589_nm_by_polarisation": {"at 8° from c": 1.91, "nearly perpendicular to the bc plane": 1.92, "along b": 2.0}, "birefringence_at_long_wavelengths": 0.059, "birefringence_at_589_nm": 0.082, "abbe_number": 21, "onset_of_direct_absorption_at_1_per_μm_eV": 3.2, "onset_above_band_gap_eV": 0.08, "onset_of_direct_absorption_at_10_per_μm_eV": 3.43, "direct_absorption_at_589_nm_per_μm": 0, "efficiency_of_an_ideal_solar_cell_0.5_μm_thick_by_direct_absorption_percent": 2.8}, "structure": {"cell": {"a": 7.252, "b": 11.769, "c": 5.078, "beta": 134.12}, "sites": [["Na", "2a", 0, 0, 0], ["Np", "2b", 0, 0.2555, 0.5], ["W", "2a", 0, 0.5097, 0], ["S", "2b", 0, 0.7627, 0.5], ["O", "4c", 0.1257, 0.4252, 0.8649], ["O", "4c", 0.1303, 0.8332, 0.4268], ["O", "4c", 0.1978, 0.6918, 0.83], ["O", "4c", 0.2412, 0.0922, 0.6118]], "relaxed_in": "r²SCAN", "starting_structure": "a calculated one from the Open Quantum Materials Database"}, "ground_state": {"method": "r²SCAN", "program": "dft", "energy_above_hull_meV_per_atom": 30, "magnetic_order": "antiferromagnetic", "kind_of_order_is_decided_in_this_method": false}, "notes_on_the_results": {"notes": ["Every transition is moved up by 1.47 eV, which makes the least direct gap 3.12 eV, as in HSE06. That is also its band gap.", "The transition across r²SCAN's least direct gap is forbidden or nearly so: its Kane energy 2|p|²/m is under 0.01 eV. No transition at that point up to 3.0 eV higher has a mean Kane energy of 1 eV.", "Some polarisation reaches 1 per μm at 3.19 eV, and at 3.27 eV all of them do, a spread of 0.08 eV. The first polarisation lies nearly perpendicular to the ab plane and the last at 8° from c, 42° apart.", "Up to 10 eV, the mean ε₂, smoothed by 0.1 eV, has peaks of 1.1 at 3.9 eV, 0.90 at 5.1 eV, 3.7 at 7.7 eV and 3.0 at 9.3 eV.", "Sunlight (AM1.5G) offers 1.3 mA/cm² above the band gap of 3.12 eV, of which a film 500 nm thick on a mirror, with no reflection at its front, absorbs 1.1. With only the radiative loss of a perfect absorber with that gap, a film's efficiency would be 2.8%.", "In a magnet one shift for all transitions is crude, and those within an ion's own shell, which colour many such crystals, are missing. With Np, spin–orbit coupling could lower the edge by anything from almost nothing to about 1.2 eV, and no value from this spectrum is corrected for that. If p, d or f levels of Np and W form a band edge, spin–orbit coupling mixes them, which can brighten a weak or forbidden transition, though not one that parity forbids, and can shrink the spread between polarisations. r²SCAN misplaces the f levels of Np, so the transitions from or to them are unreliable.", "The remaining notes are on the crystal's structure and ground state.", "The crystal's relaxation began in space group I-4 with 12 atoms in the primitive cell, and didn't keep that symmetry.", "The magnetic order is undecided, since the lowest states are too close to rank with confidence.", "The gap depends on the order: in r²SCAN and on the same k-points, another state, with a net moment of 4.0 μB per formula unit, has a gap that is 0.17 eV narrower."]}, "run_times": {"this_property": ["HSE06 single point with band energies, 2 runs (24 atoms, 3×3×3 k-mesh, bands at 6 k-points, spin-polarised): 5.7 to 14 min each on 16 vCPUs.", "PBEsol+U single point, 2 runs (24 atoms, 8 k-points, spin-polarised): 18 s to 2.4 min each on 4 vCPUs (Intel Xeon).", "PBEsol+U search for the lowest filling of the orbitals (24 atoms, 8 k-points, spin-polarised, light settings): 87 s on 4 vCPUs (Intel Xeon).", "r²SCAN single point with independent-particle optics (24 atoms, 128 k-points, 103 empty bands, k·p interpolation between the k-points, spin-polarised): 9.1 min on 32 vCPUs (AMD EPYC).", "r²SCAN single point with independent-particle optics (24 atoms, 128 k-points, 1 k-point for the optics, 68 empty bands, spin-polarised): 9.4 min on 16 vCPUs (Intel Xeon).", "Together these used 13 vCPU-hours."]}}